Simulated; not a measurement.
{"formula": "Dy2O3", "space_group": "P-3m1", "property": "point defect", "of": {"defect": "Pm on Dy's site"}, "method": {"name": "r²SCAN supercell at one k-point, searched from several starting structures in PBEsol, corrected for its size, and set against HSE06's band edges, with the 4f electrons of Pm held in the core, as many as Pm³⁺ has", "program": "VASP 6.6.1, with our DFT code for the band edges and the permittivity, and pydefect 0.10.1 for the correction", "known_error": "This sort of defect wasn't checked systematically, but donors' levels deeper than 0.1 eV were 0.4 eV from measured ones on average, and anion vacancies' 0.6 eV; any level at which the 4f shell of Pm gains or loses an electron is missing, and so is any charge that needs one; formation energies were 0.5 eV off for Schottky and Frenkel pairs, nearly all in halides, and a like calculation of neutral oxygen vacancies was 0.8 eV off."}, "notes": ["Charges from +2 to −2 were calculated, in a supercell of 70 atoms whose images lie 9.7 Å apart. There, at one mean-value k-point, away from Γ, VASP relaxed 14 defect structures with PBEsol, and then, with r²SCAN, the best at each charge that the defect held. A relaxation stops, often at its first step in the second functional, once it is predicted to gain under 4 meV more in the first or 8 meV in the second, and that gain is counted. One that runs out of steps may have up to 50 meV left. The size correction (after Kumagai and Oba) uses a static permittivity of 18.4 to 18.8 by axis.", "Aligned by the mean electrostatic potential, HSE06's valence-band top lies 0.71 eV below r²SCAN's, and its conduction-band bottom 0.32 eV above r²SCAN's, whose gap is 4.72 eV with the supercell's settings. The 4f electrons of Dy are held in the core, so any band edge, level or trapping that they would bring is left out. Unless it is said below, a deep level stays put while those edges move, so its depth changes by that edge's shift.", "The 4f electrons of Pm are held in the core, so any band edge, level or trapping that they would bring is left out.", "O₂ is taken as no richer than at 1000 K and 1 bar, and all else is at 0 K.", "An electron that might trap itself beside it wasn't sought. Only the nearest neighbours are listed, so longer bonds may be left out. HSE06 often makes so wide a gap too narrow, by a few tenths of an eV or, in the widest, by over 2 eV, so levels may lie further from one edge or both than is given, and one just inside the true gap may be missed. The edges' error also passes into the formation energies of charged states, and of those with a shallow or localised carrier.", "The remaining notes are on the crystal's structure and ground state.", "Dy is calculated as trivalent, with its 4f electrons held in the core, so their moment and levels are left out. Its PAW file is pslibrary's, regenerated with an added f projector that was set by agreement with VASP.", "The gap in r²SCAN is usually too narrow, but the 4f levels that are left out, above all Pr's and Tb's, can really lie inside a wide gap, and make the real one narrower still."], "caution": "Some of these results are doubtful; see the notes after them.", "structure": {"cell": {"a": 3.656, "c": 5.808}, "sites": [["Dy", "2d", "1/3", "2/3", 0.2491], ["O", "1a", 0, 0, 0], ["O", "2d", "1/3", "2/3", 0.6459]], "relaxed_in": "r²SCAN", "starting_structure": "a calculated one from the Open Quantum Materials Database"}, "values": {"host_band_gap_eV": 5.75, "stable_charges": [0], "further_charges_may_be_stable": true, "transition_levels": [], "formation_energy_with_fermi_level_at_valence_band_top_eV": {"0": 0.21}, "formation_energy_with_fermi_level_in_mid_gap_eV": 0.21, "growth_for_these_energies": {"favours_the_defect": "most", "chemical_potentials_from_elements_at_0_K_eV": {"Pm": 0.0, "Dy": -0.3}, "in_equilibrium_with": ["solid Pm₅Dy₁₁O₂₄ (structure by analogy)"]}}, "ground_state": {"method": "r²SCAN", "program": "our DFT code", "energy_above_hull_meV_per_atom": 44, "magnetic_order_without_4f_moments": "none"}, "notes_on_the_results": {"notes": ["At a charge of 0, it has 7 O at 2.26 to 2.58 Å, where Dy had 7 O at 2.20 to 2.56 Å. At a charge of −2, it has 7 O at 2.27 to 2.71 Å, where Dy had 7 O at 2.20 to 2.56 Å. At a charge of +1 the defect has the localised hole. 57% of its orbital is on one O, with 20% in all on two more O nearby. The first O's 6 bonds to Dy, of 2.55 to 2.58 Å, change by between −0.01 and +0.12 Å. Farther out, one O at 2.92 Å moves most, by 0.19 Å inwards.", "At a charge of +2 it or the atoms near it can rearrange, but the best such structure that was found misses being stable by 0.06 eV where it comes nearest: it has 7 O at 2.28 to 2.49 Å, where Dy had 7 O at 2.20 to 2.56 Å, and lies 0.4 Å off the site.", "The following capture's numbers are only for information, and aren't settled, since the energy of one of its two charges isn't. At a charge of +1 the defect can capture an electron from the conduction-band bottom, which frees 5.36 eV. The atoms then move, by 3.3 amu^½ Å in mass-weighted distance, and give 1.03 eV to phonons, so the emission peaks at 4.33 eV. Of that relaxation, 0.36 eV is the correction for the cell's size, mostly for the ions' polarisation beyond it. The motion and its forces are only those within the cell. By the forces that set off that motion, the phonons' mean energy is 44 meV, and so the Huang–Rhys factor is 23. That makes the band 0.50 eV wide at half its height in the cold, and 0.60 eV at 300 K. The two states' parabolas cross 4.5 eV up, which is the classical barrier to capture without light. Any error in HSE06's gap passes into these energies.", "At a charge of −2, but for the move of the conduction-band bottom to HSE06's, electrons are bound hardly more deeply than in the perfect crystal, if at all, and may lie on the host. So that charge isn't counted. A hole traps itself beside it by 0.39 eV, and in the perfect crystal by 0.34 eV, so the defect hardly binds it, and the energy and levels at a charge of +1 aren't counted. Whether a charge more negative than 0 is stable isn't known, since that turns on an energy that this method can't give.", "These numbers aren't settled, and are only for information. With the Fermi level at the valence-band top, the formation energy came out at −0.11 eV at a charge of +2, −0.17 eV at +1, 5.74 eV at −1 and 11.26 eV at −2. A localised carrier's energy is from an orbital of the distorted cell without it, and moves with its band edge from r²SCAN to HSE06. Counted from the valence-band top, the runs put the level (+1/0) at 0.39 eV and the level (0/−2) at 5.52 eV.", "The remaining notes are on the crystal's structure and ground state.", "The crystal lies 44 meV per atom above another structure of this formula, one from the Materials Project in space group Ia-3."]}, "run_times": {"this_property": ["Our DFT code, r²SCAN single point (5 atoms, 196 k-points): 5 s on 4 vCPUs (AMD EPYC).", "Our DFT code, HSE06 single point with band energies (5 atoms, 100 k-points, bands at 3 k-points): 19 s on 16 vCPUs (AMD EPYC).", "Our DFT code, r²SCAN single point with band energies (5 atoms, 320 k-points, bands at 4 k-points): 5 s on 4 vCPUs (AMD EPYC).", "Our DFT code, r²SCAN DFPT Γ-point phonons, permittivity and Born charges with their ground state (5 atoms, 196 k-points, 256-point k-mesh for the field's response in a reduced basis, 864-point k-mesh for the sum of the electric susceptibility): 90 s on 4 vCPUs (AMD EPYC).", "pydefect, finite-size charge corrections, 22 runs: 2 to 5 s each on 4 vCPUs (AMD EPYC), summing to 66 s.", "Its runs, timed or not, include those on the perfect crystal, and any on an element, but not those behind its hull of competing phases."]}}